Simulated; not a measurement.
{"formula": "K3Er(SO4)3", "space_group": "Pc", "property": "refractive index and optical absorption", "method": {"name": "r²SCAN by independent particles, moved to HSE06's gap, without excitons, local fields, phonons or spin–orbit coupling", "program": "our DFT code", "known_error": "We have no test with 4f electrons held in the core, and in our tests on 54 other crystals with direct gaps over 1.2 eV, it missed the refractive index measured below the gap by 3% on average."}, "notes": ["The 4f electrons of Er are held in the core, so every transition from or to them is missing, and the real crystal can absorb light below these onsets.", "The onsets share the error of HSE06's gap. In our tests on 19 crystals other than halides to which it gave over 6 eV, HSE06 missed the measured gap, mostly an edge of absorption, by 0.65 eV on average, and was usually too narrow.", "The remaining notes are on the crystal's structure and ground state.", "Er is calculated as trivalent, with its 4f electrons held in the core, so their moment and levels are left out. Its PAW file is pslibrary's, regenerated with an added f projector that was set by agreement with VASP.", "The gap in r²SCAN is usually too narrow, but the 4f levels that are left out, above all Pr's and Tb's, can really lie inside a wide gap, and make the real one narrower still."], "structure": {"cell": {"a": 9.19, "b": 14.648, "c": 8.982, "beta": 110.94}, "sites": [["K", "2a", 0, 0.013, 0], ["K", "2a", 0.1123, 0.4445, 0.2179], ["K", "2a", 0.1656, 0.2634, 0.9271], ["K", "2a", 0.5171, 0.487, 0.0128], ["K", "2a", 0.6176, 0.0758, 0.1751], ["K", "2a", 0.6412, 0.2634, 0.8881], ["Er", "2a", 0.3386, 0.1449, 0.4318], ["Er", "2a", 0.8469, 0.3256, 0.4729], ["S", "2a", 0.0043, 0.1936, 0.2551], ["S", "2a", 0.2624, 0.3461, 0.6301], ["S", "2a", 0.3539, 0.0456, 0.8057], ["S", "2a", 0.5062, 0.3101, 0.2686], ["S", "2a", 0.7618, 0.1552, 0.6136], ["S", "2a", 0.8363, 0.4479, 0.8189], ["O", "2a", 0.0718, 0.1436, 0.4087], ["O", "2a", 0.1015, 0.3201, 0.6206], ["O", "2a", 0.138, 0.202, 0.1978], ["O", "2a", 0.2124, -0.0028, 0.8087], ["O", "2a", 0.2566, 0.4301, 0.5405], ["O", "2a", 0.3271, 0.2705, 0.5614], ["O", "2a", 0.3398, 0.0571, 0.6375], ["O", "2a", 0.3573, 0.3565, 0.7998], ["O", "2a", 0.3788, 0.3714, 0.1816], ["O", "2a", 0.3805, 0.1323, 0.8907], ["O", "2a", 0.4455, 0.2159, 0.2705], ["O", "2a", 0.4844, 0.0198, 0.3837], ["O", "2a", 0.5866, 0.3423, 0.4359], ["O", "2a", 0.5986, 0.156, 0.6086], ["O", "2a", 0.6297, 0.3071, 0.1978], ["O", "2a", 0.6739, 0.4371, 0.8074], ["O", "2a", 0.7687, 0.1674, 0.4511], ["O", "2a", 0.8375, 0.07, 0.6866], ["O", "2a", 0.8442, 0.237, 0.7037], ["O", "2a", 0.8485, 0.4348, 0.6586], ["O", "2a", 0.8748, 0.1448, 0.1376], ["O", "2a", 0.8874, 0.4559, 0.3653], ["O", "2a", 0.9404, 0.3847, 0.9345], ["O", "2a", 0.9541, 0.2854, 0.2848]], "relaxed_in": "r²SCAN", "starting_structure": "a calculated one from the Materials Project"}, "values": {"refractive_index_at_long_wavelengths": 1.57, "electronic_permittivity": 2.46, "refractive_index_at_589_nm": 1.58, "birefringence_at_long_wavelengths": 0.009, "birefringence_at_589_nm": 0.01, "abbe_number": 80, "onset_of_direct_absorption_at_1_per_μm_eV": 7.93, "onset_above_band_gap_eV": 0.65, "onset_of_direct_absorption_at_10_per_μm_eV": 8.43, "direct_absorption_at_589_nm_per_μm": 0, "efficiency_of_an_ideal_solar_cell_0.5_μm_thick_by_direct_absorption_percent": 0.0}, "ground_state": {"method": "r²SCAN", "program": "our DFT code", "energy_above_hull_meV_per_atom": 0, "magnetic_order_without_4f_moments": "none"}, "notes_on_the_results": {"notes": ["Every transition is moved up by 1.13 eV, which makes the least direct gap 7.27 eV, as in HSE06. That is also its band gap.", "The transition across r²SCAN's least direct gap, at Γ, is forbidden or nearly so: its Kane energy 2|p|²/m is under 0.01 eV. The first transition at that point whose mean Kane energy is 1 eV or more lies 1.75 eV higher.", "Direct absorption that is under 1 per μm, but can still matter in a thick piece, begins at the least direct gap of 7.27 eV.", "Some polarisation reaches 1 per μm at 7.87 eV, and at 8.04 eV all of them do, a spread of 0.17 eV. The first polarisation lies along b and the last nearly perpendicular to the bc plane, 90° apart.", "Up to 14 eV, the mean ε₂, smoothed by 0.1 eV, has a peak of 3.0 at 11.5 eV."]}, "run_times": {"this_property": ["Our DFT code, HSE06 single point with band energies (76 atoms, 4 k-points, bands at 6 k-points): 11 min on 32 vCPUs (AMD EPYC).", "Our DFT code, r²SCAN single point with independent-particle optics (76 atoms, 18 k-points, 528 bands, k·p interpolation between the k-points): 3.2 min on 16 vCPUs (AMD EPYC).", "Our DFT code, r²SCAN single point with independent-particle optics (76 atoms, 18 k-points, 1 k-point for the optics, 180 empty bands): 2.3 min on 16 vCPUs (AMD EPYC).", "Together these used 7.4 vCPU-hours."]}}